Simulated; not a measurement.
{"material": "GaN with Li on 12.5% of the cation sites and Ta on 12.5% of the cation sites, stress-free", "series": ["GaN with 6 Li on cation sites and 6 X on cation sites, in a cell of 48 formula units, stress-free: the element X changes", "GaN with n Li on cation sites and n Ta on cation sites, in a cell of 48 formula units, stress-free: the number n changes"], "method": "Plane-wave PAW DFT in our DFT code, with static nuclei, in a neutral periodic cell of 48 formula units, Ga36Li6Ta6N48. Structures were searched with the learned potential PET-MAD, which also proposed the steps, and relaxed on r²SCAN+rVV10's forces at the k-point (¼, ¼, ¼). Values in r²SCAN, PBEsol and LDA are each relaxed again in that functional, on its own lattice, and HSE06's are single points on the r²SCAN+rVV10 structures. Energies, gaps and charges are taken on four k-points that include Γ, after a search for lower electronic states, which also tries spin in the main method, and in the others if the gap is narrow. A gap is between the last filled and the first empty level there, a defect's included. The smooth cutoff is centred at 570 eV, or 510 eV in HSE06. The cell's size and c/a are free, and it keeps its hexagonal or cubic shape. The cations are in one fixed quasi-random arrangement. Coordinations are Hoppe's effective ones, with their weighted bond lengths. The layered structure is the wurtzite's own cell, relaxed with each column's mean buckling held at zero, so it needn't be a minimum. Rock salt and zinc blende have a quasi-random arrangement of their own. Two cells' levels are lined up by the mean electrostatic potential at their N atoms. There is no vibrational, surface or interface energy.", "known_errors": ["The checks against measurements give mean differences, for r²SCAN+rVV10 unless another method is named. Our marks were set beforehand. A value's is in brackets, and changes between compositions or stresses have to be within 50% of their size, with 80% going the right way.", "The lattice constant a, against AlScN and GaScN films: 0.8% off on 13 values (mark 1%); the changes are 31% off; 9 of 9 go the right way. This met our marks.", "The ratio c/a, against AlScN, AlBN, GaScN and ZnMgO films: 0.9% off on 20 values (mark 1.5%); the changes are 33% off; 12 of 12 go the right way. This met our marks.", "The HSE06 gap, against AlScN, AlBN, AlYN and ZnMgO films: 12% off on 13 values (mark 10%); the changes are 39% off; 7 of 8 go the right way. This missed our marks.", "The dopant's share past which rock salt is lower than wurtzite, against where it first appears in films: 33% off on 4 values (mark 25%). This missed our marks. It's 49% against 35 to 40% in AlScN, 37% against 58% in ZnMgO, and 19% against 30% in AlCrN.", "Other dopants weren't checked, nor the effects of vacancies or strain.", "VASP's r²SCAN+rVV10 differs by 1% on 7 energies (of 339 meV per formula unit on average).", "In undoped crystals, on 33 energies (of 350 meV per formula unit on average), the differences from the RPA are 3% for r²SCAN+rVV10, 5% for r²SCAN, 9% for PBEsol, 6% for LDA and 4% for HSE06.", "A doped cell's stress-free phases are searched twice, the second time harder. So a lower form may remain.", "Another quasi-random arrangement of the dopants changed 36 energies between phases by 5% on average, and 27 meV per formula unit at most."], "energy_over_the_wurtzite_phase_meV_per_formula_unit": {"layered hexagonal (held flat)": {"r²SCAN+rVV10": 196.9, "r²SCAN": 204.3, "PBEsol": 183.7, "LDA": 189.1, "HSE06": 199.8, "methods_agree_on_the_sign": "yes"}, "rock salt": {"r²SCAN+rVV10": 372.5, "r²SCAN": 424.1, "PBEsol": 349.3, "LDA": 349.6, "HSE06": 422.0, "methods_agree_on_the_sign": "yes"}, "zinc blende": {"r²SCAN+rVV10": -49.0, "r²SCAN": -50.4, "PBEsol": -47.3, "LDA": -47.1, "HSE06": -45.6, "methods_agree_on_the_sign": "yes"}}, "lowest_of_these": {"r²SCAN+rVV10": "zinc blende", "r²SCAN": "zinc blende", "PBEsol": "zinc blende", "LDA": "zinc blende", "HSE06": "zinc blende"}, "changes": {"from": "GaN, stress-free", "the layered hexagonal (held flat) phase's energy over the wurtzite phase's, in meV per formula unit": {"r²SCAN+rVV10": -293.3, "r²SCAN": -291.1, "PBEsol": -284.4, "LDA": -297.9, "HSE06": -289.9, "methods_agree_on_the_sign": "yes"}, "the rock salt phase's energy over the wurtzite phase's, in meV per formula unit": {"r²SCAN+rVV10": -518.8, "r²SCAN": -523.0, "PBEsol": -511.2, "LDA": -531.0, "HSE06": -533.1, "methods_agree_on_the_sign": "yes"}, "the zinc blende phase's energy over the wurtzite phase's, in meV per formula unit": {"r²SCAN+rVV10": -62.7, "r²SCAN": -64.4, "PBEsol": -58.9, "LDA": -57.9, "HSE06": -64.5, "methods_agree_on_the_sign": "yes"}, "the wurtzite phase's gap, in eV": {"r²SCAN+rVV10": -1.62, "r²SCAN": -1.59, "PBEsol": -1.37, "LDA": -1.68, "HSE06": -1.8, "methods_agree_on_the_sign": "yes"}, "the wurtzite phase's last filled and first empty levels, in eV": {"HSE06": [1.24, -0.57]}}, "phases": {"wurtzite": {"search": "PET-MAD relaxed 51 starts, of which 50 kept this phase, and r²SCAN+rVV10 refined 3.", "r²SCAN+rVV10": {"a_A": 3.248, "c_A": 5.086, "c_over_a": 1.566, "mean_u": 0.394, "least_and_most_buckling_of_a_column_A": [0.17, 0.67], "volume_per_cation_site_A3": 23.23, "by_element": {"Ga": {"coordination": 3.8, "bond_A": 1.939, "bader_charge_e": 1.65}, "Ta": {"coordination": 3.9, "bond_A": 1.959, "bader_charge_e": 2.52}, "Li": {"coordination": 3.7, "bond_A": 2.019, "bader_charge_e": 0.87}, "N": {"coordination": 3.8, "bond_A": 1.955, "bader_charge_e": -1.67}}}, "r²SCAN": {"a_A": 3.254, "c_A": 5.107}, "PBEsol": {"a_A": 3.252, "c_A": 5.095}, "LDA": {"a_A": 3.222, "c_A": 5.042}, "gap_eV": {"r²SCAN+rVV10": 0.75, "r²SCAN": 0.77, "PBEsol": 0.52, "LDA": 0.45, "HSE06": 1.46}}, "layered hexagonal (held flat)": {"r²SCAN+rVV10": {"a_A": 3.352, "c_A": 4.639, "c_over_a": 1.384, "mean_u": 0.5, "least_and_most_buckling_of_a_column_A": [0.0, 0.0], "volume_per_cation_site_A3": 22.57, "by_element": {"Ga": {"coordination": 3.7, "bond_A": 1.953, "bader_charge_e": 1.69}, "Ta": {"coordination": 4.2, "bond_A": 1.976, "bader_charge_e": 2.54}, "Li": {"coordination": 3.8, "bond_A": 2.06, "bader_charge_e": 0.88}, "N": {"coordination": 3.8, "bond_A": 1.968, "bader_charge_e": -1.69}}}, "r²SCAN": {"a_A": 3.355, "c_A": 4.668}, "PBEsol": {"a_A": 3.358, "c_A": 4.643}, "LDA": {"a_A": 3.327, "c_A": 4.601}, "gap_eV": {"r²SCAN+rVV10": 0.86, "r²SCAN": 0.87, "PBEsol": 0.66, "LDA": 0.57, "HSE06": 1.55}, "last_filled_and_first_empty_levels'_shifts_from_the_wurtzite_phase_eV": {"HSE06": [0.25, 0.34]}}, "rock salt": {"search": "PET-MAD relaxed 51 starts, of which 51 kept this phase, and r²SCAN+rVV10 refined 2.", "r²SCAN+rVV10": {"a_A": 4.253, "volume_per_cation_site_A3": 19.23, "by_element": {"Ga": {"coordination": 5.6, "bond_A": 2.096, "bader_charge_e": 1.74}, "Ta": {"coordination": 5.5, "bond_A": 2.075, "bader_charge_e": 2.64}, "Li": {"coordination": 5.8, "bond_A": 2.212, "bader_charge_e": 0.89}, "N": {"coordination": 5.6, "bond_A": 2.108, "bader_charge_e": -1.75}}}, "r²SCAN": {"a_A": 4.264}, "PBEsol": {"a_A": 4.261}, "LDA": {"a_A": 4.223}, "gap_eV": {"r²SCAN+rVV10": 2.03, "r²SCAN": 2.08, "PBEsol": 1.58, "LDA": 1.6, "HSE06": 2.8}, "last_filled_and_first_empty_levels'_shifts_from_the_wurtzite_phase_eV": {"HSE06": [-0.95, 0.39]}}, "zinc blende": {"search": "PET-MAD relaxed 51 starts, of which 51 kept this phase, and r²SCAN+rVV10 refined 2.", "r²SCAN+rVV10": {"a_A": 4.539, "volume_per_cation_site_A3": 23.38, "by_element": {"Ga": {"coordination": 3.8, "bond_A": 1.942, "bader_charge_e": 1.64}, "Ta": {"coordination": 3.9, "bond_A": 1.938, "bader_charge_e": 2.47}, "Li": {"coordination": 3.8, "bond_A": 2.036, "bader_charge_e": 0.88}, "N": {"coordination": 3.9, "bond_A": 1.955, "bader_charge_e": -1.65}}}, "r²SCAN": {"a_A": 4.551}, "PBEsol": {"a_A": 4.546}, "LDA": {"a_A": 4.503}, "gap_eV": {"r²SCAN+rVV10": 1.35, "r²SCAN": 1.38, "PBEsol": 1.03, "LDA": 1.02, "HSE06": 2.08}, "last_filled_and_first_empty_levels'_shifts_from_the_wurtzite_phase_eV": {"HSE06": [-0.37, 0.26]}}}, "r²SCAN+rVV10_structure_of_the_wurtzite_phase": {"cell_A": [[9.743, 0.0, 0.0], [0.0, 11.25, 0.0], [0.0, 0.0, 10.172]], "fractional_positions": {"Ga": "0.9959 0.9997 0.0048; 0.1668 0.2453 0.0003; 0.0070 0.1608 0.2564; 0.1629 0.4058 0.2540; 0.0014 0.9969 0.5074; 0.1694 0.2393 0.5120; 0.0026 0.1677 0.7543; 0.1650 0.4103 0.7516; 0.9996 0.4979 0.9989; 0.0033 0.6734 0.2637; 0.1699 0.9248 0.2613; 0.9980 0.5004 0.5107; 0.1661 0.7582 0.5216; 0.9863 0.6595 0.7484; 0.1777 0.9416 0.7494; 0.3381 0.1663 0.2526; 0.4961 0.3987 0.2553; 0.4959 0.2392 0.5323; 0.3308 0.4936 0.9992; 0.5084 0.7602 0.9856; 0.4994 0.9356 0.2532; 0.4960 0.7664 0.5133; 0.4939 0.9195 0.7592; 0.8329 0.2419 0.9997; 0.6551 0.1624 0.2531; 0.6636 0.9972 0.5044; 0.8328 0.2388 0.5072; 0.6774 0.1565 0.7524; 0.8303 0.4117 0.7545; 0.6641 0.4995 0.9863; 0.8321 0.7583 0.9999; 0.8310 0.9302 0.2566; 0.6683 0.4991 0.5148; 0.8376 0.7577 0.5077; 0.6677 0.6691 0.7503; 0.8337 0.9196 0.7601", "Ta": "0.1696 0.7514 0.9300; 0.4968 0.2505 0.9315; 0.3265 0.6706 0.2210; 0.3305 0.4989 0.4949; 0.8336 0.4134 0.2483; 0.6685 0.6696 0.2501", "Li": "0.3403 0.0021 0.0042; 0.3356 0.0013 0.4980; 0.3251 0.1568 0.7453; 0.5019 0.4281 0.7419; 0.3512 0.6580 0.7391; 0.6639 0.9961 0.0033", "N": "0.0009 0.0002 0.1956; 0.1637 0.2484 0.1928; 0.9998 0.1643 0.4446; 0.1579 0.4181 0.4426; 0.9994 0.0025 0.6973; 0.1564 0.2530 0.6949; 0.9994 0.1664 0.9467; 0.1639 0.4184 0.9458; 0.9995 0.5018 0.1973; 0.1587 0.7527 0.1908; 0.0010 0.6652 0.4534; 0.1541 0.9085 0.4472; 0.9966 0.4960 0.6983; 0.1631 0.7450 0.7274; 0.9928 0.6626 0.9477; 0.1583 0.9155 0.9466; 0.3298 0.0029 0.2035; 0.5027 0.2490 0.1776; 0.3371 0.1898 0.4410; 0.5073 0.4188 0.4472; 0.3396 0.9929 0.6870; 0.5107 0.2486 0.7243; 0.3288 0.1746 0.9483; 0.4963 0.4261 0.9472; 0.3295 0.4941 0.2058; 0.5033 0.7539 0.1991; 0.3285 0.6701 0.4306; 0.5116 0.9128 0.4370; 0.3180 0.4962 0.6742; 0.5102 0.7494 0.6937; 0.3374 0.6647 0.9913; 0.4992 0.9132 0.9437; 0.6693 0.0037 0.1997; 0.8356 0.2493 0.1981; 0.6626 0.1694 0.4490; 0.8345 0.4140 0.4381; 0.6714 0.9965 0.6932; 0.8357 0.2494 0.6949; 0.6740 0.1666 0.9438; 0.8332 0.4142 0.9525; 0.6637 0.4989 0.1952; 0.8359 0.7513 0.1987; 0.6744 0.6631 0.4371; 0.8346 0.9178 0.4460; 0.6808 0.5061 0.6968; 0.8346 0.7527 0.6954; 0.6718 0.6650 0.9507; 0.8416 0.9141 0.9459"}}, "run_times": ["one phase's search with PET-MAD, and its r²SCAN+rVV10 relaxations in our DFT code, 6 runs (96 atoms): 134 to 367 s each on 8 vCPUs (AMD EPYC 9755, Intel Xeon).", "one route's r²SCAN+rVV10 relaxations and elastic bands in our DFT code, with starts and steps from PET-MAD (96 atoms): 1,424 s on 8 vCPUs (AMD EPYC 9755).", "r²SCAN+rVV10 single points in our DFT code, with a search for lower electronic states and Bader charges (96 atoms): 1,688 s on 8 vCPUs (AMD EPYC 9755).", "the phases, bands and saddle relaxed again in r²SCAN, in our DFT code, with steps from PET-MAD (96 atoms): 874 s on 8 vCPUs (AMD EPYC 9755).", "r²SCAN single points in our DFT code, with a search for lower electronic states (96 atoms): 509 s on 8 vCPUs (AMD EPYC 9755).", "the phases, bands and saddle relaxed again in PBEsol, in our DFT code, with steps from PET-MAD (96 atoms): 550 s on 8 vCPUs (AMD EPYC 9755).", "PBEsol single points in our DFT code, with a search for lower electronic states (96 atoms): 637 s on 8 vCPUs (AMD EPYC 9755).", "the phases, bands and saddle relaxed again in LDA, in our DFT code, with steps from PET-MAD (96 atoms): 556 s on 8 vCPUs (AMD EPYC 9755).", "LDA single points in our DFT code, with a search for lower electronic states (96 atoms): 722 s on 8 vCPUs (AMD EPYC 9755).", "HSE06 single points in our DFT code, with a search for lower electronic states (96 atoms): 176 s on one H100."]}